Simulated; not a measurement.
{"formula": "PdPt3S8", "space_group": "R-3m", "property": "dielectric response", "method": {"name": "r²SCAN perturbation theory for the field, and r²SCAN+rVV10 finite displacements for the vibrations, at 0 K", "program": "dft", "known_error": "In our tests against measurements, in r²SCAN, electronic permittivities over 5, in transition metals' compounds, were typically 16% too high (12 crystals), and static ones under 20 in those compounds were 13% off (10, mostly measured at room temperature)."}, "notes": ["In our tests on crystals that have gaps under 1.5 eV and no Pb or Bi, the electronic permittivity was up to 40% off.", "The indices and the reflectance, at normal incidence, hold well below the gap and above the vibrations, and the polarisability is by Clausius and Mossotti's relation. A single permittivity is a mean over directions, and the single index and the reflectance follow from the mean electronic permittivity. The principal indices are listed lowest first, and the birefringence is their spread.", "Tensors have x along a and y in the plane of a and b, and a Born tensor is that of the atom at its site's listed position, with a row for each direction of the field. An element's sites are numbered in the structure's order.", "The listed frequencies are harmonic, at Γ and transverse, with each degenerate set given once. Stability away from Γ wasn't calculated.", "The values leave out spin–orbit coupling."], "caution": "Some of these results are doubtful; see the notes after them.", "structure": {"cell": {"a": 7.046, "c": 16.555}, "sites": [["Pd", "3a", 0, 0, 0], ["Pt", "9e", 0.5, 0, 0], ["S", "6c", 0, 0, 0.2581], ["S", "18h", 0.1662, 0.8338, 0.5913]], "relaxed_in": "r²SCAN+rVV10", "starting_structure": "a calculated one from the Alexandria database"}, "values": {"static_permittivity": 13.8, "electronic_permittivity": 12.7, "ionic_permittivity": 1.06, "refractive_index": 3.56, "principal_refractive_indices": [2.699, 3.924, 3.924], "birefringence": 1.225, "reflectance_below_the_gap": 0.316, "electronic_polarisability_Å3_per_formula_unit": 45.1, "static_permittivity_tensor": [[17.0, 0, 0], [0, 17.0, 0], [0, 0, 7.35]], "electronic_permittivity_tensor": [[15.4, 0, 0], [0, 15.4, 0], [0, 0, 7.29]], "born_charges_e": [{"site": "Pd", "mean": 2.04, "tensor": [[3.08, 0, 0], [0, 3.08, 0], [0, 0, -0.05]]}, {"site": "Pt", "mean": 1.95, "tensor": [[2.87, 0, 0], [0, 2.83, -0.07], [0, -0.11, 0.16]]}, {"site": "S1", "mean": -0.93, "tensor": [[-1.39, 0, 0], [0, -1.39, 0], [0, 0, -0.01]]}, {"site": "S2", "mean": -1.0, "tensor": [[-1.56, 0.14, -0.13], [0.14, -1.39, 0.07], [-0.18, 0.1, -0.07]]}], "infrared_active_frequencies_cm-1": [104, 116, 143, 201, 212, 314, 317, 320, 322, 325, 327, 332], "permittivity_that_each_adds": [0.0, 0.02, 0.0, 0.0, 0.01, 0.09, 0.84, 0.09, 0.0, 0.0, 0.0, 0.0], "other_optical_frequencies_cm-1": [122, 261, 280, 283, 285, 297, 318, 322, 348, 354], "highest_polar_longitudinal_frequency_cm-1": 333}, "ground_state": {"method": "r²SCAN+rVV10", "program": "dft", "energy_above_hull_meV_per_atom": 34, "magnetic_order": "none"}, "notes_on_the_results": {"notes": ["The least direct gap is only 0.67 eV in r²SCAN+rVV10, whose gaps are usually too narrow, so the electronic permittivity and the figures that grow with it may be too large. In our tests r²SCAN's ε∞ was 7% above measurement in GaAs, but 29% in Cu₂O, whose band edge has d states.", "Of the 1.06 that the ions add to the mean permittivity, 0.84 comes from the vibration at 317 cm⁻¹ (kinetic energy 74% S and 18% Pt), 0.09 from that at 320 cm⁻¹ (84% S and 16% Pt) and 0.09 from that at 314 cm⁻¹ (78% S and 20% Pd). The polar vibrations' mean frequency, weighted by what each adds and taken over inverse squares, is 317 cm⁻¹. That leaves out those under 314 cm⁻¹, which together add only 0.03.", "The lowest optical vibration's kinetic energy is 82% Pt and 18% S, and the highest one's 100% S.", "The structure's symmetry forbids piezoelectricity.", "The remaining notes are on the crystal's structure and ground state.", "The crystal's relaxation began in space group C2/m with 12 atoms in the primitive cell, and ended within 0.03 Å of the higher symmetry of space group R-3m.", "At its size, the gap in r²SCAN+rVV10 is typically 20 to 40% too narrow, by our tests, and can be under half the real one."]}, "run_times": {"this_property": ["r²SCAN+rVV10 finite-difference Γ-point phonons with their ground state (12 atoms, 168 k-points): 4.2 min on 16 vCPUs (Intel Xeon).", "r²SCAN DFPT permittivity and Born charges with their ground state (12 atoms, 168 k-points, further k-points of its own for the field's response): 3.7 min on 16 vCPUs (Intel Xeon).", "Together these used 2.1 vCPU-hours."]}}